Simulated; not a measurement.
{"formula": "Ni5Ge", "space_group": "C2/m", "property": "magnetic moments under pressure", "method": {"name": "r²SCAN, from cells of slightly less and more volume with the shape and atoms relaxed, at 0 K", "program": "dft", "known_error": "In our tests of r²SCAN on three strongly magnetic metals, the net moment's fall with pressure was within 12% of the measured one in two of them, but three times too small in YFe₂, and in 29 crystals whose d ln m/d ln V was 1 or more, another meta-GGA found no magnetic order in half, and typically differed by a factor of two in the rest."}, "notes": ["The remaining notes are on the crystal's structure and ground state.", "r²SCAN can give a metal moments that are too large, or that the real one lacks, and can choose the wrong order."], "structure": {"cell": {"a": 7.762, "b": 3.553, "c": 4.955, "beta": 107.41}, "sites": [["Ni", "2a", 0, 0, 0], ["Ni", "4i", 0.3324, 0, 0.6681], ["Ni", "4i", 0.3344, 0, 0.1627], ["Ge", "2c", 0, 0, 0.5]], "relaxed_in": "r²SCAN", "starting_structure": "a calculated one from the Alexandria database"}, "values": {"log_moment_slope_with_log_volume": 2.34, "hydrostatic_bulk_modulus_GPa": 211}, "ground_state": {"method": "r²SCAN", "program": "dft", "energy_above_hull_meV_per_atom": 42, "magnetic_order": "ferromagnetic"}, "notes_on_the_results": {"notes": ["With 2% less and more volume (steps of 0.02 in ln V), and the shape and atoms relaxed, in the same magnetic order, the pressure changes by +4.42 and −4.01 GPa, which is a bulk modulus of 211 GPa. Each 1% of volume changes a by 0.34%, b by 0.34% and c by 0.34%, and the angles too.", "The integral of the spin density's size, which is 0.41 μB per atom, changes by −4.90% when squeezed and by +4.46% when stretched, so d ln m/d ln V is 2.34. The net moment changes by −0.088 and +0.078 μB per formula unit."]}, "run_times": {"this_property": ["r²SCAN relaxation in a fixed cell, 9 runs (6 atoms, 1,470 k-points, spin-polarised): from 16 s (1 step) to 32 s (3 steps) on 16 vCPUs (AMD EPYC), summing to 3.7 min."]}}